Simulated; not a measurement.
{"material": "amorphous SiO₂/largely crystalline HfO₂ with an oxide layer of 75% P and 25% Ga", "family": "dipole layers between amorphous silica and largely crystalline hafnia", "design": {"dopant": "P", "codopant": "Ga", "share": 25}, "added_cations_1e14_per_cm2": {"Ga": 1.81, "P": 5.44}, "method": "Learned potentials made this structure. NEP89 quenched the two films, and PET-MAD relaxed them, and then, with every mass set to 25 u, melted the middle of the stack at 5000 K, held it at 3200 K for 4.5 ps, cooled it to 1400 K in 9 ps and then to 100 K, and relaxed it. r²SCAN at 500 eV (PAW, Γ point, dipole correction) then relaxed it for up to 12 steps, towards 0.12 eV/Å. Atoms tagged 0 stayed where the potentials put them, and those tagged 2 moved as one body. The undoped stacks' and crystalline oxides' values were calculated beforehand in the DFT code, with the same PAW files. A threshold shift is the vacuum step of a blank, which is the same stack with a layer of HfO₂, less this stack's. In trials with P alone, no chain of bonds joined the silica to the hafnia in 3 of 16 cells. The shift of such a cell is that of two separate faces with the oxide between them, and not of a bonded gate stack.", "check_against_measurements": "This method missed its check: for six elements, differences between mean shifts were 0.32 V off, where 0.25 was allowed and predicting no change gives 0.44. That supports a large change's direction, and not its size. The other quantities are unchecked. No measured shift was compared for Ga. No measured shift was compared for P.", "limits": "There is no silicon channel, gate metal or fixed charge, and the layer was put at the interface by hand. The potentials have no explicit long-range electrostatics. PET-MAD's energies favour large dipoles more than r²SCAN's do, so it probably exaggerates differences between layers. The slab's free faces can set its gap. The melt's height is fixed by an assumed volume for each oxide, which the added thickness mostly repeats.", "note": "This is one small glass. Its step scatters from glass to glass by 0.6 to 1.2 V, depending on the layer, so only the mean of many is a prediction. A state's shares are as the DFT code divides it among the atoms, and another division would give other shares.", "zero_of_the_shifts": "The blank only adds HfO₂ to HfO₂, which should shift nothing, yet its vacuum step lies 0.26 ± 0.05 V from that of the stack with no layer, for an unknown cause. So the zero of these shifts is unsure by about that much, and those from the blank were mostly more negative than the measured ones.", "threshold_shift_of_all_cells_V": {"mean": -0.287, "standard_error": 0.1, "cells": 124, "mean_from_the_stack_with_no_layer": -0.021}, "r2SCAN": {"vacuum_step_hafnia_less_silica_eV": -1.538, "slab_gap_eV": 4.09, "highest_filled_state_shares": {"O": 0.95, "Si": 0.0, "Hf": 0.02, "P": 0.03, "Ga": 0.0}, "lowest_empty_state_shares": {"O": 0.43, "Si": 0.0, "Hf": 0.5, "P": 0.01, "Ga": 0.06}, "threshold_shift_V": -0.107, "largest_force_left_eV_per_angstrom": 0.082, "dopants": {"Ga": {"effective_coordination_number": 3.93, "oxygen_bond_angstrom": 1.842, "share_of_its_oxygens_on_Si": 0.0, "share_of_its_oxygens_on_Hf": 0.62}, "P": {"effective_coordination_number": 3.91, "oxygen_bond_angstrom": 1.537, "share_of_its_oxygens_on_Si": 0.09, "share_of_its_oxygens_on_Hf": 0.65}}, "Si_O_Si_bridges": 47, "oxygens_on_one_Si": 2, "O_O_bonds": 0}, "structure_from_the_learned_potentials": {"cell_angstrom": [10.5, 10.5, 30.0], "elements": "O O O O O O Si Si Si O O O Si O Si Si Si Si O O O O O Si O O O Si O O Si O O O Si O O O Si O O Si O O O O O Si Si O Si O O O O O Si O O Si O Si O Si Si Si O O Si O O O O Hf Hf O Hf Hf O O Hf O O O Hf O O O O O O O Hf O Hf O O O O O Hf Hf O O O Hf Hf Hf O Hf O Hf O O O Hf O Hf O O O O O Hf O O O O O Hf O O Hf O Hf O O O Hf O O Hf Hf O P O O O O O O O O O O O P P P P P Ga O O O Ga O O O O", "tags": "11001100000011010001100001110101101101101100000100001011100001010101011112222112122221212122212121222122211211112112121221211112221211111111221211111111111111111111111111", "positions_angstrom": [[0.362, 5.332, 12.423], [3.544, 5.216, 10.681], [2.245, 6.961, 6.009], [9.739, 0.756, 5.222], [0.986, 1.114, 11.096], [7.323, 10.21, 10.01], [4.377, 3.445, 6.79], [8.325, 4.834, 6.571], [2.793, 5.748, 6.937], [3.972, 4.904, 6.158], [1.731, 2.239, 8.861], [9.006, 8.667, 5.55], [5.02, 10.252, 12.265], [4.127, 8.951, 12.579], [6.05, 4.673, 8.798], [7.77, 0.254, 11.491], [5.438, 9.182, 6.627], [8.047, 7.608, 6.347], [8.058, 1.578, 6.993], [2.94, 2.784, 11.139], [3.384, 7.77, 10.469], [2.16, 9.079, 7.76], [0.265, 2.458, 6.799], [9.608, 6.411, 8.582], [4.755, 3.789, 8.351], [6.958, 3.822, 9.809], [2.41, 6.994, 12.817], [0.365, 10.161, 11.262], [3.973, 8.956, 5.951], [8.393, 4.271, 11.861], [6.451, 1.424, 6.871], [7.482, 1.867, 11.564], [2.969, 4.475, 13.063], [10.213, 9.863, 7.429], [9.863, 4.748, 11.259], [0.288, 3.582, 10.592], [1.187, 9.284, 5.352], [5.568, 6.102, 9.449], [3.826, 4.008, 11.725], [9.506, 5.06, 7.683], [9.554, 5.918, 10.14], [1.768, 5.578, 13.19], [5.422, 9.258, 8.27], [1.712, 4.614, 7.409], [3.032, 2.526, 6.677], [6.487, 8.022, 6.22], [5.645, 2.652, 6.159], [3.974, 6.443, 9.722], [9.346, 2.083, 6.133], [3.34, 6.514, 8.25], [2.411, 8.58, 6.224], [6.914, 4.845, 7.418], [6.627, 10.133, 12.522], [8.411, 7.38, 7.956], [0.324, 9.446, 9.834], [9.3, 10.262, 11.779], [1.485, 2.477, 10.446], [0.404, 7.352, 8.353], [8.251, 6.157, 5.634], [1.647, 2.975, 7.431], [6.047, 0.08, 6.067], [2.808, 8.264, 11.925], [5.942, 1.275, 8.404], [7.055, 3.421, 11.368], [10.173, 9.781, 5.808], [5.85, 10.44, 9.338], [8.738, 3.546, 5.649], [4.856, 0.126, 10.659], [0.667, 8.96, 8.373], [5.464, 3.7, 11.928], [1.503, 9.245, 12.019], [4.367, 0.798, 13.417], [0.547, 5.994, 17.118], [2.097, 4.394, 23.245], [9.094, 4.388, 23.251], [0.345, 0.252, 22.954], [0.351, 6.977, 24.347], [0.362, 5.56, 20.677], [8.995, 4.993, 21.238], [7.348, 5.503, 22.967], [10.282, 0.199, 17.787], [7.348, 0.254, 22.96], [5.6, 5.833, 24.778], [0.33, 2.974, 22.763], [3.847, 1.724, 24.346], [9.94, 6.968, 19.55], [2.095, 0.584, 24.764], [4.562, 5.948, 17.234], [5.594, 3.022, 24.731], [2.308, 9.45, 21.005], [2.106, 8.277, 24.71], [3.864, 8.226, 22.758], [0.342, 1.725, 24.346], [9.226, 2.124, 20.884], [3.855, 6.979, 24.346], [0.587, 0.292, 19.833], [9.101, 8.274, 24.724], [7.507, 4.553, 18.978], [2.101, 5.837, 24.77], [2.089, 3.024, 24.713], [5.601, 9.639, 23.242], [0.236, 8.796, 20.467], [9.097, 0.579, 24.771], [3.85, 0.254, 22.952], [5.605, 8.275, 24.721], [7.192, 5.584, 20.631], [7.787, 0.882, 20.75], [5.6, 4.388, 23.254], [2.06, 0.782, 14.466], [4.397, 2.812, 20.542], [1.835, 4.208, 21.19], [0.632, 3.801, 17.306], [5.592, 0.579, 24.769], [9.059, 9.669, 21.16], [1.557, 7.131, 20.937], [7.344, 1.725, 24.353], [7.639, 7.536, 19.936], [9.096, 9.638, 23.244], [10.442, 1.794, 13.533], [9.104, 5.832, 24.775], [3.855, 2.975, 22.765], [0.225, 4.187, 19.286], [3.852, 5.501, 22.961], [2.654, 0.24, 19.323], [1.952, 0.032, 17.43], [5.984, 1.747, 20.653], [5.383, 7.207, 20.365], [9.088, 3.022, 24.729], [7.343, 2.972, 22.768], [2.099, 9.643, 23.238], [0.571, 2.059, 18.282], [0.347, 5.5, 22.961], [3.366, 7.677, 20.466], [2.58, 1.796, 20.643], [0.612, 2.479, 20.432], [8.348, 0.558, 18.825], [4.184, 1.446, 18.706], [6.127, 8.889, 18.495], [5.118, 2.403, 17.187], [5.604, 4.482, 21.169], [0.345, 8.225, 22.761], [7.353, 6.979, 24.353], [9.407, 7.457, 17.591], [7.354, 8.223, 22.763], [3.737, 5.155, 18.157], [3.409, 8.815, 18.764], [2.602, 4.312, 17.492], [6.589, 3.833, 16.803], [10.385, 0.645, 15.805], [3.902, 9.911, 15.514], [1.052, 2.828, 15.579], [3.143, 5.948, 19.345], [4.586, 3.937, 18.782], [1.322, 5.717, 14.785], [9.066, 3.835, 17.066], [6.266, 0.934, 16.844], [1.052, 6.791, 15.87], [3.583, 0.722, 14.781], [7.772, 4.561, 17.443], [0.615, 1.57, 14.808], [6.346, 8.365, 19.917], [7.187, 10.165, 17.652], [0.291, 8.83, 18.378], [6.146, 9.544, 20.882], [2.356, 7.54, 16.114], [2.933, 9.067, 16.915], [10.363, 7.712, 15.661], [3.973, 1.968, 15.574], [8.623, 9.216, 17.065], [7.977, 6.054, 17.093]]}, "structure_after_r2SCAN": {"cell_angstrom": [10.5, 10.5, 30.0], "elements": "O O O O O O Si Si Si O O O Si O Si Si Si Si O O O O O Si O O O Si O O Si O O O Si O O O Si O O Si O O O O O Si Si O Si O O O O O Si O O Si O Si O Si Si Si O O Si O O O O Hf Hf O Hf Hf O O Hf O O O Hf O O O O O O O Hf O Hf O O O O O Hf Hf O O O Hf Hf Hf O Hf O Hf O O O Hf O Hf O O O O O Hf O O O O O Hf O O Hf O Hf O O O Hf O O Hf Hf O P O O O O O O O O O O O P P P P P Ga O O O Ga O O O O", "tags": "11001100000011010001100001110101101101101100000100001011100001010101011112222112122221212122212121222122211211112112121221211112221211111111221211111111111111111111111111", "positions_angstrom": [[0.402, 5.346, 12.445], [3.556, 5.231, 10.655], [2.245, 6.961, 6.009], [9.739, 0.756, 5.222], [1.056, 1.095, 11.039], [7.401, 10.226, 9.946], [4.377, 3.445, 6.79], [8.325, 4.834, 6.571], [2.793, 5.748, 6.937], [3.972, 4.904, 6.158], [1.731, 2.239, 8.861], [9.006, 8.667, 5.55], [5.128, 10.244, 12.189], [4.151, 9.03, 12.589], [6.05, 4.673, 8.798], [7.83, 0.252, 11.442], [5.438, 9.182, 6.627], [8.047, 7.608, 6.347], [8.058, 1.578, 6.993], [2.986, 2.796, 11.116], [3.459, 7.806, 10.46], [2.16, 9.079, 7.76], [0.265, 2.458, 6.799], [9.608, 6.411, 8.582], [4.755, 3.789, 8.351], [6.98, 3.823, 9.791], [2.456, 7.015, 12.759], [0.413, 10.167, 11.242], [3.973, 8.956, 5.951], [8.436, 4.252, 11.847], [6.451, 1.424, 6.871], [7.479, 1.855, 11.541], [3.033, 4.502, 13.038], [10.213, 9.863, 7.429], [9.908, 4.751, 11.269], [0.336, 3.597, 10.595], [1.187, 9.284, 5.352], [5.587, 6.109, 9.439], [3.868, 4.027, 11.695], [9.506, 5.06, 7.683], [9.586, 5.915, 10.143], [1.834, 5.6, 13.166], [5.422, 9.258, 8.27], [1.712, 4.614, 7.409], [3.032, 2.526, 6.677], [6.487, 8.022, 6.22], [5.645, 2.652, 6.159], [4.0, 6.462, 9.71], [9.346, 2.083, 6.133], [3.34, 6.514, 8.25], [2.411, 8.58, 6.224], [6.914, 4.845, 7.418], [6.722, 10.043, 12.441], [8.411, 7.38, 7.956], [0.317, 9.423, 9.836], [9.361, 10.317, 11.779], [1.525, 2.488, 10.447], [0.404, 7.352, 8.353], [8.251, 6.157, 5.634], [1.647, 2.975, 7.431], [6.047, 0.08, 6.067], [2.864, 8.304, 11.907], [5.942, 1.275, 8.404], [7.086, 3.422, 11.349], [10.173, 9.781, 5.808], [5.908, 10.43, 9.305], [8.738, 3.546, 5.649], [4.922, 0.098, 10.607], [0.667, 8.96, 8.373], [5.504, 3.734, 11.902], [1.547, 9.26, 12.003], [4.633, 0.97, 13.199], [0.991, 6.349, 17.103], [2.738, 4.63, 22.942], [9.735, 4.624, 22.948], [0.986, 0.488, 22.65], [0.992, 7.213, 24.043], [0.989, 5.823, 20.414], [9.603, 5.221, 20.94], [7.99, 5.739, 22.663], [10.783, 0.495, 17.553], [7.99, 0.49, 22.657], [6.241, 6.07, 24.474], [0.971, 3.21, 22.459], [4.488, 1.96, 24.043], [10.481, 7.289, 19.478], [2.736, 0.82, 24.46], [5.092, 6.241, 16.868], [6.235, 3.258, 24.427], [2.96, 9.727, 20.712], [2.747, 8.513, 24.406], [4.506, 8.462, 22.455], [0.983, 1.962, 24.042], [9.846, 2.341, 20.635], [4.496, 7.216, 24.042], [1.203, 0.572, 19.553], [9.742, 8.511, 24.42], [8.077, 4.884, 18.664], [2.742, 6.074, 24.466], [2.73, 3.26, 24.409], [6.242, 9.875, 22.938], [0.858, 9.071, 20.218], [9.738, 0.815, 24.468], [4.491, 0.49, 22.648], [6.246, 8.512, 24.418], [7.822, 5.887, 20.326], [8.345, 1.171, 20.492], [6.241, 4.624, 22.951], [2.404, 0.985, 14.296], [4.96, 3.111, 20.226], [2.498, 4.47, 20.888], [1.147, 4.128, 17.037], [6.233, 0.815, 24.466], [9.675, 9.939, 20.864], [2.209, 7.386, 20.658], [7.986, 1.962, 24.05], [8.206, 7.847, 19.282], [9.737, 9.874, 22.941], [10.842, 2.143, 13.342], [9.745, 6.068, 24.472], [4.496, 3.211, 22.462], [0.814, 4.459, 19.032], [4.494, 5.737, 22.658], [3.239, 0.513, 19.003], [2.424, 0.262, 17.154], [6.52, 2.016, 20.382], [6.039, 7.522, 20.051], [9.729, 3.258, 24.426], [7.984, 3.208, 22.465], [2.74, 9.879, 22.935], [1.099, 2.356, 17.999], [0.988, 5.736, 22.657], [3.985, 7.943, 20.167], [3.18, 2.051, 20.345], [1.206, 2.727, 20.142], [8.833, 0.926, 18.546], [4.74, 1.757, 18.373], [6.55, 9.303, 18.152], [5.602, 2.737, 16.836], [6.263, 4.768, 20.85], [0.986, 8.461, 22.457], [7.994, 7.215, 24.049], [9.769, 7.781, 17.522], [7.996, 8.46, 22.46], [4.3, 5.453, 17.821], [3.914, 9.049, 18.45], [3.139, 4.621, 17.19], [7.114, 4.137, 16.489], [10.75, 0.965, 15.59], [4.316, 10.16, 15.311], [1.544, 3.086, 15.359], [3.764, 6.239, 19.036], [5.154, 4.24, 18.451], [1.502, 5.809, 14.792], [9.598, 4.14, 16.76], [6.781, 1.303, 16.478], [1.367, 7.038, 15.755], [3.928, 0.952, 14.592], [8.298, 4.867, 17.112], [1.019, 1.863, 14.603], [6.925, 8.693, 19.496], [7.686, 10.559, 17.334], [0.764, 9.099, 18.147], [6.851, 9.807, 20.547], [2.708, 7.763, 15.811], [3.353, 9.25, 16.644], [10.688, 7.941, 15.518], [4.36, 2.222, 15.317], [9.105, 9.538, 16.871], [8.479, 6.348, 16.746]]}, "run_times": ["melt and quench of 2 cells with the learned potential PET-MAD, 64 runs (170 atoms): 2,056 to 5,456 s each on 4 vCPUs (AMD EPYC, Intel Xeon).", "r²SCAN relaxation, 127 runs (170 atoms): 117 to 1,226 s each on 16 vCPUs (AMD EPYC, Intel Xeon).", "HSE06 single point, 4 runs (170 atoms): 515 to 1,251 s each on 16 vCPUs (AMD EPYC, Intel Xeon)."]}